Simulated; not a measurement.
{"material": "Cmcm ZrTe₅(010) on P6/mmm LaZn₅(10-10)", "family": "joints between two conductors", "design": {"substrate": "LaZn5", "film": "ZrTe5", "fit": 1}, "method": "One abrupt interface between two stoichiometric slabs in vacuum, at 0 K, with the film strained to the substrate. Indices are on the axes of each space group's standard setting. Each crystal was relaxed beforehand in r²SCAN+rVV10 in VASP. The learned potential PET-MAD ranked its faces and endings, and with D3 chose the arrangement, and but for magnetic metals and some other magnets set the film's thinning and inner displacements and each slab's far face, which DFT holds as they are. r²SCAN+rVV10 in our DFT code (PAW, 480 eV, dipole correction) relaxed up to 6 Å on each side of the interface, and the same atoms of each slab alone, for up to three pairs of endings. The values are those of the pair with the highest work of separation less the cost of its two cuts, which is the potential's less what the bare slabs gain in DFT.", "check_against_measurements": {"summary": "The works were compared with published values for 30 pairs. The 6 pairs of solid elements, whose values rest on estimated surface energies, were 0.27 J/m² off (root mean square), but the 24 of a metal on a carbide, nitride or boride, mostly measured as liquid drops and then raised by 28% (the median by which the solid metals' calculated surface energies exceed their liquids' measured surface tensions), were 1.3 J/m² too high on average, and their differences hardly beat predicting none (1.15 against 1.26 J/m²). The work functions of 41 faces, nearly all of elements, were 0.31 eV off, and 0.11 eV too low on average. Works between other compounds, and the distance, are unchecked. About a fifth of the library was added after this comparison: most of its magnets, ordered alloys and semimetals, every crystal of over 24 atoms, and those with Pr, Nd or a noble gas.", "properties": {"work of separation": {"bar": "missed, with an error in a change of 1.18 J/m², against a bar of 0.45 and 1.44 for predicting no change", "least_change_taken_as_resolved": "1.45 J/m²"}, "contact potential": {"bar": "missed, with an error in a change of 0.41 eV, against a bar of 0.30 and 0.82 for predicting no change", "least_change_taken_as_resolved": "0.45 eV"}}}, "warnings": ["Nothing tests how far the two crystals would react in time, or whether this interface could be grown. Other faces, endings or oxygen contents can give very different values."], "caution": "Some of these results are doubtful; see the notes after them.", "substrate": {"formula": "LaZn5", "space_group": "P6/mmm", "lattice_lengths_A": [5.41, 5.41, 4.183], "face": "(10-10)", "cells_in_the_ending": 1, "outer_planes_before_relaxing": "LaZn, Zn at 1.6 Å, Zn₂ at 2.3 Å", "on_the_relaxed_bare_face": "each element's outermost atom lies at a depth of 0.0 Å for La and 0.0 Å for Zn", "bare_work_function_eV": 3.12}, "film": {"formula": "ZrTe5", "space_group": "Cmcm", "lattice_lengths_A": [4.016, 14.85, 13.684], "face": "(010)", "cells_in_the_ending": 1, "outer_planes_before_relaxing": "Te₂, ZrTe at 1.6 Å, Te₂ at 2.1 Å", "on_the_relaxed_bare_face": "each element's outermost atom lies at a depth of 0.0 Å for Te and 1.7 Å for Zr", "note": "The lattice lengths are the unstrained crystal's, and the bare levels the strained film's.", "bare_work_function_eV": 4.47}, "fit": "3 cells of ZrTe₅(010) on 7 of LaZn₅(10-10), with [100] along [2-423], in 158.4 Å² and 198 atoms; the film is strained by +0.6% and −4.5% in the plane and +1.3% along its normal", "values": {"work_of_separation_J_per_m2": 1.28, "shortest_distance_across_A": 2.48, "contact_potential_eV": 1.36}, "standard_errors": {}, "definitions": {"work_of_separation_J_per_m2": "The energy to part the interface into two relaxed slabs, with the film still strained.", "shortest_distance_across_A": "The shortest distance between an atom of the substrate and one of the film.", "contact_potential_eV": "The film's work function less the substrate's, on the bare faces that join."}, "search": ["the learned potential PET-MAD, with D3's dispersion, relaxed 30 placings of 3 pairs of endings, and has a work of separation of 1.50 J/m² for this one", "LaZn₅ ends, before relaxing and in one cell of its face, in LaZn, Zn at 1.6 Å, Zn₂ at 2.3 Å", "ZrTe₅ ends, before relaxing and in one cell of its face, in Te₂, ZrTe at 1.6 Å, Te₂ at 2.1 Å"], "other_endings": ["in the same DFT with LaZn₅ ending in Zn, LaZn at 1.6 Å, which ranks 0.14 J/m² behind: contact potential +0.72 eV and work of separation 1.27 J/m², with a bare work function of 3.76 eV for LaZn₅ and Te–Zn nearest across (its joined cell's furthest atom, of Zn, moved 2.73 Å; less sure, for a rearranged joined cell, a rearranged bare slab and the start of a reaction or of mixing)", "in the same DFT with LaZn₅ ending in Zn, Zn₂ at 0.8 Å, Zn at 1.6 Å, which ranks 0.59 J/m² behind: contact potential +0.28 eV and work of separation 0.65 J/m², with a bare work function of 4.20 eV for LaZn₅ and Te–Zn nearest across (its joined cell's furthest atom, of Te, moved 0.89 Å)"], "bonding": "shortest distance across 2.48 Å (Te–Zn, the film's atom first); contacts within 1.17 times their covalent radii and 0.7 Å of both atoms' shortest: Te–Zn 5.1 per nm² at 2.48–2.96 Å, Te–La 10.7 per nm² at 3.13–3.73 Å", "structure": {"cell_A": [[4.183, 10.82, 0.0], [-12.549, 5.41, 0.0], [0.0, 0.0, 40.32]], "symbols": "Zn Zn Zn Zn La Zn Zn Zn Zn Zn La Zn Zn Zn Zn Zn La Zn Zn Zn Zn Zn La Zn Zn Zn Zn Zn La Zn Zn Zn Zn Zn La Zn Zn Zn Zn Zn La Zn Zn Zn Zn Zn La Zn Zn Zn Zn Zn La Zn Zn Zn Zn Zn La Zn Zn Zn Zn Zn La Zn Zn Zn Zn Zn La Zn Zn Zn Zn Zn La Zn Zn Zn Zn Zn La Zn Zn Zn Zn Zn La Zn Zn Zn Zn Zn La Zn Zn Zn Zn Zn La Zn Zn Zn Zn Zn La Zn Zn Zn Zn Zn La Zn Zn Zn Zn Zn La Zn Zn Zn Zn Zn La Zn Te Te Te Zr Te Te Te Te Zr Te Te Te Te Te Te Zr Te Te Te Te Zr Te Te Te Te Te Te Zr Te Te Te Te Zr Te Te Te Te Te Te Zr Te Te Te Te Zr Te Te Te Te Te Te Zr Te Te Te Te Zr Te Te Te Te Te Te Zr Te Te Te Te Zr Te Te Te", "substrate_atoms": 126, "positions_from_the_learned_potential_A": [[-8.37, 5.4, 6.54], [-6.28, 6.69, 7.31], [-6.28, 9.53, 7.31], [-8.37, 8.11, 7.65], [-8.36, 10.82, 9.52], [-6.28, 8.11, 9.49], [-8.37, 8.11, 11.06], [-6.27, 9.47, 11.8], [-6.27, 6.76, 11.8], [-8.37, 10.82, 12.58], [-8.39, 8.12, 14.11], [-6.31, 10.79, 14.17], [-8.42, 5.4, 15.82], [-6.3, 6.75, 16.23], [-6.24, 9.44, 16.48], [-8.41, 8.03, 17.21], [-8.45, 5.5, 19.29], [-6.33, 7.73, 18.41], [-8.37, 10.81, 6.54], [-6.28, 12.1, 7.31], [-6.28, 14.94, 7.31], [-8.37, 13.52, 7.65], [-8.36, 16.23, 9.52], [-6.28, 13.52, 9.49], [-8.37, 13.52, 11.06], [-6.27, 14.88, 11.8], [-6.27, 12.17, 11.8], [-8.37, 16.23, 12.58], [-8.35, 13.52, 14.18], [-10.44, 5.39, 14.14], [-8.35, 10.8, 15.9], [-6.22, 12.07, 16.57], [-6.36, 14.92, 16.53], [-8.36, 13.34, 17.24], [-7.97, 10.44, 19.32], [-6.06, 13.48, 18.69], [-4.19, 5.4, 6.54], [-2.1, 6.69, 7.31], [-2.1, 9.53, 7.31], [-4.19, 8.11, 7.65], [-4.18, 10.82, 9.52], [-2.09, 8.11, 9.49], [-4.18, 8.11, 11.06], [-2.09, 9.47, 11.8], [-2.09, 6.76, 11.8], [-4.18, 10.82, 12.58], [-4.16, 8.1, 14.1], [-2.1, 10.82, 14.11], [-4.15, 5.42, 15.88], [-2.02, 6.75, 16.42], [-2.12, 9.53, 16.45], [-4.17, 7.94, 17.16], [-4.14, 5.49, 19.53], [-2.18, 8.13, 18.56], [-4.19, 10.81, 6.54], [-2.1, 12.1, 7.31], [-6.28, 4.12, 7.31], [-4.19, 13.52, 7.65], [-8.36, 5.41, 9.52], [-2.09, 13.52, 9.49], [-4.18, 13.52, 11.06], [-6.27, 4.06, 11.8], [-2.09, 12.17, 11.8], [-8.37, 5.41, 12.58], [-4.23, 13.53, 14.11], [-6.28, 5.39, 14.1], [-4.2, 10.8, 15.66], [-2.09, 12.16, 16.32], [-6.29, 4.05, 16.28], [-4.21, 13.68, 17.17], [-4.11, 10.79, 18.9], [-2.09, 13.39, 18.37], [4.17, 10.81, 6.54], [-10.46, 6.69, 7.31], [-10.46, 9.53, 7.31], [-0.01, 2.7, 7.65], [0.0, 5.41, 9.52], [-10.46, 8.11, 9.49], [-0.0, 2.7, 11.06], [-10.46, 9.47, 11.8], [-10.46, 6.76, 11.8], [0.0, 5.41, 12.58], [0.01, 2.71, 14.08], [-10.4, 10.85, 14.15], [-0.02, 0.05, 15.64], [-10.48, 6.76, 16.42], [-10.44, 9.49, 16.44], [-0.01, 2.76, 17.14], [-0.05, 0.11, 18.78], [-10.49, 8.24, 18.59], [-0.01, 5.4, 6.54], [2.08, 6.69, 7.31], [2.09, 9.53, 7.31], [-0.01, 8.11, 7.65], [0.0, 10.82, 9.52], [2.09, 8.11, 9.49], [-0.0, 8.11, 11.06], [2.09, 9.47, 11.8], [2.09, 6.76, 11.8], [-0.0, 10.82, 12.58], [0.01, 8.11, 14.08], [2.1, 10.81, 14.11], [0.04, 5.41, 15.62], [2.07, 6.77, 16.47], [2.14, 9.53, 16.5], [0.01, 8.2, 17.08], [0.03, 5.44, 18.8], [1.99, 8.2, 18.68], [-0.01, 10.81, 6.54], [-2.1, 1.28, 7.31], [-2.1, 4.12, 7.31], [-4.19, 2.7, 7.65], [-4.18, 5.41, 9.52], [-2.09, 2.7, 9.49], [-4.18, 2.7, 11.06], [-2.09, 4.06, 11.8], [-2.09, 1.35, 11.8], [-4.18, 5.41, 12.58], [-4.16, 2.73, 14.13], [-2.12, 5.44, 14.11], [0.02, 10.8, 15.61], [-2.14, 1.38, 16.44], [-2.03, 4.11, 16.36], [-4.12, 3.04, 17.25], [-0.07, 11.01, 18.74], [-2.06, 2.81, 18.63], [-7.65, 6.57, 33.77], [-5.08, 5.54, 33.78], [0.6, 5.15, 32.47], [-7.06, 4.25, 32.04], [-2.42, 4.39, 31.73], [-10.31, 7.71, 31.72], [-3.36, 6.83, 30.47], [-7.98, 8.88, 30.47], [-0.09, 3.34, 30.2], [-6.38, 6.06, 29.78], [-10.66, 10.04, 28.47], [-0.68, 5.66, 28.47], [-8.35, 4.76, 26.33], [-5.78, 3.73, 26.34], [-0.02, 3.16, 25.34], [-6.36, 6.04, 24.78], [-3.0, 2.41, 24.5], [-10.84, 5.99, 24.35], [-4.42, 5.47, 22.83], [-7.91, 5.82, 22.53], [0.42, 4.9, 23.14], [-6.34, 3.5, 20.66], [-10.85, 7.09, 20.88], [-1.59, 3.95, 21.11], [-6.26, 10.18, 33.77], [-3.69, 9.15, 33.78], [1.99, 8.75, 32.47], [-5.67, 7.86, 32.04], [-1.02, 8.0, 31.73], [-8.92, 11.32, 31.72], [-1.97, 10.44, 30.47], [-6.58, 12.49, 30.47], [1.3, 6.95, 30.2], [-4.98, 9.67, 29.78], [-9.27, 13.64, 28.47], [0.72, 9.27, 28.47], [-6.95, 8.37, 26.33], [-4.39, 7.33, 26.34], [1.07, 7.01, 24.92], [-4.97, 9.67, 24.63], [-2.01, 6.06, 24.27], [-9.67, 9.2, 24.28], [-2.72, 8.6, 23.1], [-7.35, 10.27, 22.94], [1.98, 8.46, 22.5], [-5.57, 8.43, 20.67], [2.15, 5.71, 21.15], [-0.34, 8.25, 20.43], [-4.87, 13.78, 33.77], [-2.29, 12.76, 33.78], [-0.8, 1.54, 32.47], [-4.28, 11.47, 32.04], [0.37, 11.6, 31.73], [-7.52, 14.92, 31.72], [-4.75, 3.22, 30.47], [-9.37, 5.27, 30.47], [2.69, 10.56, 30.2], [-3.59, 13.27, 29.78], [-12.06, 6.43, 28.47], [-2.07, 2.06, 28.47], [-5.56, 11.98, 26.33], [-2.99, 10.94, 26.34], [2.93, 10.21, 24.72], [-3.56, 13.24, 24.59], [-0.2, 9.68, 24.17], [-8.23, 12.93, 24.04], [-1.09, 12.29, 23.13], [-5.88, 14.35, 23.05], [-0.61, 1.64, 22.93], [-4.18, 11.42, 22.33], [-8.21, 13.56, 20.22], [1.9, 11.08, 21.13]], "relaxed_positions_A": [[-8.37, 5.4, 6.54], [-6.28, 6.69, 7.31], [-6.28, 9.53, 7.31], [-8.37, 8.11, 7.65], [-8.36, 10.82, 9.52], [-6.28, 8.11, 9.49], [-8.37, 8.11, 11.06], [-6.27, 9.47, 11.8], [-6.27, 6.76, 11.8], [-8.37, 10.82, 12.58], [-8.38, 8.11, 14.14], [-6.31, 10.79, 14.2], [-8.42, 5.39, 15.88], [-6.31, 6.73, 16.33], [-6.24, 9.43, 16.51], [-8.42, 8.0, 17.28], [-8.43, 5.48, 19.38], [-6.33, 7.79, 18.5], [-8.37, 10.81, 6.54], [-6.28, 12.1, 7.31], [-6.28, 14.94, 7.31], [-8.37, 13.52, 7.65], [-8.36, 16.23, 9.52], [-6.28, 13.52, 9.49], [-8.37, 13.52, 11.06], [-6.27, 14.88, 11.8], [-6.27, 12.17, 11.8], [-8.37, 16.23, 12.58], [-8.37, 13.51, 14.2], [-10.45, 5.39, 14.18], [-8.34, 10.78, 15.93], [-6.22, 12.08, 16.59], [-6.36, 14.91, 16.55], [-8.36, 13.33, 17.28], [-8.01, 10.43, 19.34], [-6.12, 13.49, 18.72], [-4.19, 5.4, 6.54], [-2.1, 6.69, 7.31], [-2.1, 9.53, 7.31], [-4.19, 8.11, 7.65], [-4.18, 10.82, 9.52], [-2.09, 8.11, 9.49], [-4.18, 8.11, 11.06], [-2.09, 9.47, 11.8], [-2.09, 6.76, 11.8], [-4.18, 10.82, 12.58], [-4.18, 8.08, 14.14], [-2.1, 10.82, 14.15], [-4.16, 5.41, 15.94], [-2.04, 6.74, 16.46], [-2.12, 9.5, 16.46], [-4.18, 7.9, 17.25], [-4.08, 5.45, 19.65], [-2.13, 8.15, 18.6], [-4.19, 10.81, 6.54], [-2.1, 12.1, 7.31], [-6.28, 4.12, 7.31], [-4.19, 13.52, 7.65], [-8.36, 5.41, 9.52], [-2.09, 13.52, 9.49], [-4.18, 13.52, 11.06], [-6.27, 4.06, 11.8], [-2.09, 12.17, 11.8], [-8.37, 5.41, 12.58], [-4.22, 13.54, 14.13], [-6.27, 5.4, 14.14], [-4.2, 10.81, 15.7], [-2.09, 12.16, 16.38], [-6.29, 4.03, 16.34], [-4.2, 13.69, 17.24], [-4.14, 10.73, 18.95], [-2.08, 13.38, 18.48], [4.17, 10.81, 6.54], [-10.46, 6.69, 7.31], [-10.46, 9.53, 7.31], [-0.01, 2.7, 7.65], [0.0, 5.41, 9.52], [-10.46, 8.11, 9.49], [-0.0, 2.7, 11.06], [-10.46, 9.47, 11.8], [-10.46, 6.76, 11.8], [0.0, 5.41, 12.58], [0.0, 2.72, 14.09], [-10.4, 10.83, 14.17], [-0.02, 0.07, 15.68], [-10.49, 6.75, 16.47], [-10.42, 9.47, 16.48], [0.01, 2.76, 17.19], [-0.06, 0.13, 18.84], [-10.48, 8.2, 18.68], [-0.01, 5.4, 6.54], [2.08, 6.69, 7.31], [2.09, 9.53, 7.31], [-0.01, 8.11, 7.65], [0.0, 10.82, 9.52], [2.09, 8.11, 9.49], [-0.0, 8.11, 11.06], [2.09, 9.47, 11.8], [2.09, 6.76, 11.8], [0.0, 10.82, 12.58], [0.02, 8.1, 14.1], [2.1, 10.81, 14.14], [0.06, 5.4, 15.69], [2.09, 6.75, 16.54], [2.12, 9.51, 16.54], [0.01, 8.16, 17.13], [0.04, 5.41, 18.87], [2.01, 8.17, 18.77], [-0.01, 10.81, 6.54], [-2.1, 1.28, 7.31], [-2.1, 4.12, 7.31], [-4.19, 2.7, 7.65], [-4.18, 5.41, 9.52], [-2.09, 2.7, 9.49], [-4.18, 2.7, 11.06], [-2.09, 4.06, 11.8], [-2.09, 1.35, 11.8], [-4.18, 5.41, 12.58], [-4.17, 2.74, 14.16], [-2.11, 5.44, 14.15], [0.02, 10.8, 15.64], [-2.14, 1.39, 16.47], [-2.02, 4.1, 16.41], [-4.12, 3.06, 17.32], [-0.04, 10.98, 18.77], [-2.05, 2.8, 18.67], [-7.67, 6.65, 33.89], [-5.1, 5.62, 33.89], [0.58, 5.23, 32.58], [-7.08, 4.33, 32.16], [-2.43, 4.47, 31.84], [-10.33, 7.79, 31.84], [-3.37, 6.91, 30.58], [-7.99, 8.96, 30.58], [-0.11, 3.42, 30.31], [-6.39, 6.14, 29.89], [-10.68, 10.12, 28.58], [-0.69, 5.74, 28.58], [-8.36, 4.84, 26.45], [-5.8, 3.81, 26.45], [-0.02, 3.19, 25.42], [-6.38, 6.11, 24.87], [-3.0, 2.49, 24.53], [-10.97, 5.86, 24.56], [-4.4, 5.39, 22.98], [-7.92, 5.83, 22.64], [0.4, 4.96, 23.26], [-6.3, 3.51, 20.77], [-10.84, 7.05, 21.01], [-1.55, 3.91, 21.21], [-6.27, 10.26, 33.89], [-3.7, 9.23, 33.89], [1.98, 8.83, 32.58], [-5.68, 7.94, 32.16], [-1.04, 8.08, 31.84], [-8.93, 11.4, 31.84], [-1.98, 10.52, 30.58], [-6.6, 12.57, 30.58], [1.29, 7.03, 30.31], [-5.0, 9.75, 29.89], [-9.28, 13.72, 28.58], [0.7, 9.35, 28.58], [-6.97, 8.45, 26.45], [-4.4, 7.41, 26.45], [1.14, 7.03, 25.07], [-4.98, 9.76, 24.76], [-2.02, 6.18, 24.31], [-9.7, 9.23, 24.34], [-2.84, 8.75, 23.15], [-7.36, 10.3, 23.01], [2.01, 8.46, 22.57], [-5.62, 8.39, 20.81], [2.14, 5.71, 21.26], [-0.35, 8.22, 20.56], [-4.88, 13.86, 33.89], [-2.31, 12.83, 33.89], [-0.81, 1.62, 32.58], [-4.29, 11.55, 32.16], [0.36, 11.68, 31.84], [-7.54, 15.0, 31.84], [-4.77, 3.3, 30.58], [-9.39, 5.35, 30.58], [2.68, 10.64, 30.31], [-3.6, 13.35, 29.89], [-12.07, 6.51, 28.58], [-2.09, 2.14, 28.58], [-5.57, 12.06, 26.45], [-3.01, 11.02, 26.45], [2.87, 10.24, 24.87], [-3.55, 13.3, 24.71], [-0.1, 9.65, 24.33], [-8.22, 12.9, 24.14], [-1.11, 12.28, 23.28], [-5.84, 14.36, 23.12], [-0.59, 1.61, 23.02], [-4.24, 11.5, 22.41], [-8.21, 13.57, 20.34], [1.88, 11.08, 21.24]], "largest_force_eV_per_A": 0.048}, "notes_on_the_results": {"warnings": ["ZrTe₅ has few states at its Fermi level, which its faces, strain or doping can therefore move, and it's calculated without spin–orbit coupling.", "The joined cell has rearranged, moving an atom of Te in ZrTe₅ by 2.1 Å, and another search could end elsewhere.", "The crystals have begun to react or mix, and the values include that. These atoms have lost at least half of their shortest bonds to their own crystal, and are bonded to the other: 3 Te of ZrTe₅ (from Zr to Zn)."]}, "run_times": ["structure search with the learned potential PET-MAD and D3 (198 atoms): 546 s on 16 vCPUs (AMD EPYC).", "r²SCAN+rVV10 relaxation of a slab in our DFT code, 7 runs (72 to 198 atoms): 189 to 1,396 s each on 16 vCPUs (AMD EPYC).", "r²SCAN+rVV10 single point of a slab in our DFT code, 6 runs (126 to 198 atoms): 121 to 572 s each on 60 vCPUs (AMD EPYC, Intel Xeon).", "r²SCAN+rVV10 single point of a slab in our DFT code (72 atoms): 162 s on 16 vCPUs (AMD EPYC)."]}